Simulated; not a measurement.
{"material": "amorphous B₅₆Zn₂₁Si₁₅K₈ oxide", "family": "silicate glasses and oxynitrides", "design": {"base": "B", "second": "Si", "second_percent": 15, "third": "Zn", "third_percent": 21, "fourth": "K", "fourth_percent": 8, "nitrogen": 0}, "nominal_atomic_percent": {"B": 23.43, "K": 3.35, "O": 58.16, "Si": 6.28, "Zn": 8.79}, "method": "One cell of this glass, which learned potentials quenched from the melt and DFT then relaxed. One cell's values scatter about the glass's. Springs kept the hot anions from pairing. So fast a quench leaves more disorder than a real glass has, and the composition may really crystallise or unmix. VASP then calculated the cells in r²SCAN+rVV10 at one k-point, without spin. A cell counts as relaxed if no force is over 0.15 eV/Å. A learned potential proposes how the ions follow a strain or a field, and directions in which it slides are pinned. That can leave one cell's modulus a fifth too high. The moduli are Voigt's averages, an upper bound. Neighbours are counted within 1.32 times the cation's usual distance to its three nearest anions, and their means are over the cations. The mean bond length averages each kind of bond's median. The formation energy is from the elements' crystals and molecules, whose runs had their own cutoff and k-meshes, with no correction. The electrons' responses are plain r²SCAN's. The spectrum is of independent electrons on a finer mesh, with the empty bands raised by HSE06's shift. Tauc's line is fitted where α is 30,000 to 200,000 per cm, and no gap is given where it ends well below the cells' lowest transitions. The index is at 633 nm, from ε∞ in a finite field, with that spectrum's dispersion.", "check_against_measurements": {"summary": "Against measurements on dense films and bulk glasses of oxides and oxynitrides, this method's mean error, and its root-mean-square error in a change, were: density 1% low and 5% (45 cases); Young's modulus 18% low and 21% (29 cases); index 1% high and 3% (34 cases); dielectric constant κ 3% low and 37% (76 cases); Tauc gap 13% low and 23% (31 cases, and 1 with no value). Over amorphous materials of all sorts, they were 1% high and 2% for 50 bond lengths, and 1% high and 13% for 53 coordination numbers. No formation energy or thermal conductivity was compared.", "properties": {"density": {"bar": "met", "least_change_taken_as_resolved": "12%"}, "Young's modulus": {"bar": "missed, with an error in a change of 21% (23% among films), against a bar of 11% and 64% for predicting no change", "least_change_taken_as_resolved": "26%"}, "refractive index": {"bar": "missed, with an error in a change of 4.1% among films, against a bar of 3.5% and 19% for predicting no change", "least_change_taken_as_resolved": "7%"}, "dielectric constant κ": {"bar": "missed, with an error in a change of 37% (45% among films), against a bar of 15% and 90% for predicting no change", "least_change_taken_as_resolved": "57%"}, "Tauc gap": {"bar": "missed, with an error in a change of 23%, against a bar of 9% and 39% for predicting no change", "least_change_taken_as_resolved": "26%"}, "mean bond length": {"bar": "missed, with an error in a change of 2.7% among films, against a bar of 2% and 22% for predicting no change", "least_change_taken_as_resolved": "4%"}, "mean coordination number": {"bar": "missed, with an error in a change of 13% (15% among films), against a bar of 10% and 69% for predicting no change", "least_change_taken_as_resolved": "17%"}}}, "atoms_in_the_cell": {"B": 23, "K": 3, "O": 58, "Si": 7, "Zn": 8}, "density_g_per_cm3": 2.767, "youngs_modulus_gpa": 46.066, "mean_coordination": 3.878, "mean_bond_length_angstrom": 1.792, "formation_energy_ev_per_atom": -2.462, "static_dielectric_constant": 5.869, "refractive_index": 1.574, "tauc_gap_ev": 5.803, "bulk_modulus_gpa": 28.452, "shear_modulus_gpa": 18.724, "electronic_dielectric_constant": 2.444, "hse06_gap_between_levels_at_gamma_ev": 5.28, "failures": [], "structure_from_the_learned_potential": {"cubic_cell_side_angstrom": 10.704, "positions_angstrom": {"B": [[1.537, 1.403, 2.508], [5.648, 0.364, 2.88], [6.86, 1.546, 10.027], [7.694, 3.48, 8.673], [10.137, 0.61, 1.876], [10.356, 4.69, 10.518], [3.833, 5.904, 7.362], [2.796, 0.683, 0.374], [0.814, 3.166, 9.647], [3.828, 4.596, 0.577], [0.16, 10.61, 8.058], [5.318, 8.768, 1.982], [4.118, 5.174, 4.237], [4.98, 4.035, 6.175], [6.613, 0.095, 5.237], [6.669, 9.9, 9.047], [3.021, 4.071, 8.916], [2.355, 9.925, 3.927], [8.155, 5.043, 0.817], [10.332, 0.856, 10.12], [0.109, 6.472, 1.375], [7.127, 5.736, 9.441], [10.012, 3.761, 7.773]], "K": [[8.44, 8.714, 0.37], [2.478, 7.744, 10.225], [9.562, 3.928, 3.982]], "O": [[2.201, 2.675, 2.7], [7.54, 2.152, 9.01], [0.082, 1.561, 2.598], [5.316, 2.915, 6.861], [3.152, 1.8, 5.938], [5.685, 8.958, 9.135], [10.475, 6.123, 5.508], [3.002, 5.534, 1.075], [9.877, 10.086, 2.417], [0.777, 3.815, 0.208], [1.402, 8.959, 3.557], [6.479, 8.136, 2.232], [3.87, 1.526, 0.393], [0.073, 7.863, 1.538], [8.866, 8.074, 6.455], [0.104, 1.951, 9.518], [3.427, 9.57, 4.631], [0.344, 5.655, 2.41], [7.777, 9.706, 8.268], [2.683, 10.469, 10.056], [3.138, 6.623, 6.339], [3.054, 4.742, 7.745], [10.656, 4.251, 8.95], [6.604, 0.206, 9.953], [6.943, 6.744, 8.542], [4.06, 0.896, 8.145], [5.115, 6.036, 3.903], [8.643, 3.813, 7.741], [5.657, 8.086, 6.616], [7.572, 6.044, 10.693], [6.502, 0.096, 3.894], [9.096, 4.225, 0.232], [4.317, 6.71, 8.455], [3.041, 9.092, 7.85], [4.644, 3.873, 1.435], [7.889, 6.325, 4.743], [6.849, 4.424, 9.154], [4.098, 8.246, 1.706], [1.432, 0.42, 7.79], [2.823, 5.455, 3.877], [10.065, 10.312, 7.014], [1.774, 0.712, 1.237], [5.142, 1.69, 2.759], [5.324, 10.198, 1.929], [7.813, 10.422, 5.739], [5.573, 0.466, 6.047], [6.416, 2.21, 0.433], [5.178, 5.274, 6.699], [0.023, 3.258, 6.759], [10.42, 10.395, 9.353], [7.84, 4.991, 2.106], [2.169, 0.547, 3.581], [2.099, 3.024, 8.967], [9.651, 0.796, 0.597], [10.61, 6.078, 0.06], [9.633, 8.076, 3.933], [3.864, 4.299, 9.946], [4.4, 3.956, 4.903]], "Si": [[4.535, 1.484, 6.724], [10.646, 8.757, 2.904], [5.624, 7.629, 8.176], [5.002, 2.307, 1.211], [9.258, 7.113, 5.181], [2.869, 10.523, 8.456], [8.596, 9.603, 6.874]], "Zn": [[3.482, 6.771, 2.559], [3.681, 8.513, 6.14], [6.217, 6.579, 5.586], [3.428, 2.146, 4.049], [1.599, 4.297, 1.978], [1.627, 2.349, 7.032], [1.596, 6.106, 5.384], [6.898, 6.421, 2.849]]}}, "structure_relaxed_by_dft": {"cubic_cell_side_angstrom": 10.651, "positions_angstrom": {"B": [[1.534, 1.416, 2.507], [5.627, 0.355, 2.863], [6.853, 1.575, 9.98], [7.652, 3.471, 8.557], [10.071, 0.615, 1.903], [10.258, 4.643, 10.445], [3.8, 5.876, 7.327], [2.814, 0.71, 0.388], [0.792, 3.13, 9.599], [3.801, 4.61, 0.598], [0.208, 10.529, 8.051], [5.249, 8.728, 1.929], [4.095, 5.152, 4.198], [4.992, 4.027, 6.123], [6.621, 0.064, 5.21], [6.634, 9.886, 9.023], [3.012, 4.031, 8.886], [2.393, 9.86, 3.862], [8.053, 4.956, 0.807], [10.28, 0.828, 10.094], [0.049, 6.428, 1.379], [7.04, 5.708, 9.373], [9.985, 3.758, 7.679]], "K": [[8.378, 8.627, 0.335], [2.388, 7.699, 10.125], [9.446, 3.809, 4.003]], "O": [[2.198, 2.686, 2.714], [7.506, 2.149, 8.928], [0.078, 1.574, 2.611], [5.35, 2.909, 6.803], [3.185, 1.777, 5.907], [5.632, 8.961, 9.099], [10.384, 6.021, 5.542], [2.944, 5.528, 1.081], [9.823, 10.045, 2.467], [0.737, 3.783, 0.216], [1.439, 8.888, 3.5], [6.413, 8.088, 2.173], [3.871, 1.579, 0.42], [0.029, 7.823, 1.534], [8.803, 7.998, 6.469], [0.063, 1.926, 9.458], [3.492, 9.492, 4.528], [0.285, 5.623, 2.424], [7.739, 9.689, 8.238], [2.748, 10.417, 10.034], [3.077, 6.599, 6.327], [3.053, 4.686, 7.701], [10.605, 4.232, 8.881], [6.592, 0.234, 9.946], [6.898, 6.767, 8.523], [4.103, 0.918, 8.131], [5.056, 6.058, 3.863], [8.615, 3.796, 7.634], [5.619, 8.087, 6.579], [7.428, 5.955, 0.009], [6.477, 0.05, 3.869], [8.986, 4.16, 0.168], [4.288, 6.679, 8.425], [3.076, 9.057, 7.808], [4.643, 3.913, 1.461], [7.833, 6.286, 4.7], [6.787, 4.418, 8.996], [4.026, 8.214, 1.637], [1.471, 0.418, 7.784], [2.783, 5.414, 3.88], [10.056, 10.225, 7.01], [1.761, 0.747, 1.219], [5.169, 1.707, 2.761], [5.254, 10.163, 1.906], [7.838, 10.362, 5.694], [5.6, 0.442, 6.038], [6.426, 2.269, 0.433], [5.147, 5.275, 6.639], [0.076, 3.267, 6.673], [10.425, 10.299, 9.352], [7.781, 4.909, 2.109], [2.184, 0.54, 3.554], [2.092, 2.979, 8.943], [9.584, 0.781, 0.618], [10.481, 6.035, 0.065], [9.63, 8.029, 3.982], [3.84, 4.287, 9.92], [4.434, 3.933, 4.837]], "Si": [[4.572, 1.476, 6.695], [10.596, 8.706, 2.912], [5.571, 7.633, 8.141], [5.017, 2.35, 1.224], [9.199, 7.04, 5.189], [2.919, 10.483, 8.436], [8.577, 9.542, 6.86]], "Zn": [[3.397, 6.78, 2.564], [3.644, 8.48, 6.077], [6.174, 6.594, 5.536], [3.464, 2.15, 4.024], [1.555, 4.28, 1.982], [1.653, 2.33, 6.98], [1.554, 5.99, 5.392], [6.831, 6.371, 2.801]]}}, "run_times": ["melt and quench on the learned potential PET-MAD-S 1.6 (with VASP's single points, to correct its pressure), 6 runs (98 to 102 atoms): 7,270 to 8,060 s each on 4 vCPUs (AMD EPYC).", "r²SCAN+rVV10 relaxation in VASP, 6 runs (98 to 102 atoms): 639 to 3,858 s each on 16 vCPUs (AMD EPYC, Intel Xeon).", "r²SCAN response to a field in VASP, 4 runs (98 to 102 atoms): 689 to 2,084 s each on 16 vCPUs (AMD EPYC, Intel Xeon).", "r²SCAN+rVV10 force constants in VASP, 4 runs (98 to 102 atoms): 929 to 1,982 s each on 16 vCPUs (AMD EPYC, Intel Xeon).", "r²SCAN+rVV10 elastic constants in VASP, 6 runs (98 to 102 atoms): 1,375 to 2,979 s each on 16 vCPUs (AMD EPYC, Intel Xeon).", "HSE06 levels in VASP, 4 runs (98 to 102 atoms): 129 to 182 s each on 16 vCPUs (AMD EPYC, Intel Xeon).", "r²SCAN optical spectrum in VASP, 4 runs (98 to 102 atoms): 469 to 864 s each on 16 vCPUs (AMD EPYC, Intel Xeon)."]}